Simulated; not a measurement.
{"reaction": "[Hg(H₂O)₆]²⁺ + NH₃ ⇌ [Hg(NH₃)(H₂O)₅]²⁺ + H₂O", "what": "Binding of NH₃, to give Hg(II) with 1 × ammonia, at a net charge of +2", "ligand": {"name": "ammonia", "as_a_neutral_molecule": "NH₃", "SMILES_without_its_movable_protons,_and_with_its_donors_numbered": "[NH3:1]"}, "about": "An equilibrium in water at 25 °C and infinite dilution, of the sort that decides what wet etches, cleans and polishes dissolve and keep in solution. A complex here has one central atom, and is given in its lowest form found, with whatever number of bound waters that has. Ions and ligands are crossed to fill series, so many of these species would really precipitate, polymerise or react further, or form too slowly to be seen, and none of that is considered.", "series": ["Binding of NH₃, to give M(II) with 1 × ammonia, at a net charge of +2", "Binding of L, with a charge of 0, to give Hg(II) with 1 × L, at a net charge of +2", "Binding of NH₃, to give Hg(II) with n × ammonia, at a net charge of +2"], "method": {"solvent": "There are two models of the water, both inside a continuum. The fuller one gives each solute 12 explicit outer waters, beyond any that are bound to its centre. The other has no outer waters. The continuum has no hydrogen bonds, and hydrates small or highly charged ions too weakly, so without outer waters a reaction that neutralises charge is often too favourable by many powers of ten.", "structures": "The learned potential OrbMol-v2, with a cheap continuum and corrections from DFT, searched the number of bound waters, the donors, the protons' places, the shape and the conformation. The lowest forms were then relaxed in B3LYP-D4 by PySCF, in C-PCM water with SMD's radii, with def2-SVP on H to F, def2-TZVP on heavier atoms (less the main groups' f functions), and diffuse functions on N, chalcogens and halogens. They were ranked by their free energy in ωB97M-V, the main method, less 8 kJ/mol for each bound water, which is our estimate of its gain from outer waters. The lowest was given outer waters, as were any close second and any likely form with one or two more bound waters, which may last only among outer ones. The lowest of those was then taken, by that method and the potential's vibrations, or by DFT's own where those were in doubt. It's used in every method. The model with no outer waters uses the form from which that cluster was begun, which needn't be its own lowest. Except under its clusters, a species is described below as it is with no outer waters.", "outer_waters": "The learned potential searched about 250 arrangements of the outer waters on that form, and B3LYP-D4 relaxed the whole of the likeliest cluster in which the solute keeps its protons and ligands. Its vibrations are from one-sided differences of DFT's forces, less the potential's estimate of their anharmonic error. A solute X has the chemical potential of X(H₂O)₁₂, less that of (H₂O)₁₂ at a twelfth of the liquid's concentration. One minimum so stands for the liquid's many arrangements. Bound waters may come off as it relaxes, which leaves more than 12 outer ones, and those further ones are subtracted at water's own chemical potential. The solute's conformation isn't searched again among the waters, so it may keep an inner hydrogen bond that they would really open. A free ligand, or an ion with only water's ligands, usually has the mean of two or three independent searches. Any CCSD(T) value with outer waters is ωB97M-V's, plus what CCSD(T) changes in the reaction without them, in which each proton is for this counted as H₃O⁺ less H₂O. There is none if a species has another form among the waters.", "free_energies": "All methods share the terms for nuclear motion: a rigid rotor with B3LYP-D4's unscaled harmonic vibrations, from differences of its forces, with Grimme's free-rotor entropy for modes under about 100 cm⁻¹. Small imaginary wavenumbers, which waters' nearly free turns often give, count as real. The terms include the spin's multiplicity and the symmetry number, which for a complex and its clusters is that of its donors on the nearest ideal polyhedron, halved if it's chiral and its ligand isn't. A linear complex has the whole molecule's, if that is larger. Other forms, conformers and orbital degeneracy aren't counted. Solutes are at 1 mol/L, and water is the pure liquid.", "energies": "Final energies are single points by PySCF, in the def2-TZVPD basis with density fitting, in SMD's continuum of water at 25 °C, with SMD18's radii for Br and I and at least 2 Å for each metal. Elements past Kr have def2's scalar-relativistic core potentials, and there is no other relativity, no spin–orbit coupling and no counterpoise correction. The second continuum is C-PCM, with 1.2 times the van der Waals radii (1.32 Å for H, and at least 2.4 Å for metals) and no surface tensions. The values in a vacuum are on the same structures. There most ions with two or more negative charges don't bind their last electrons, which only the basis holds in. CCSD(T) is a composite estimate of its basis limit in a vacuum, with ωB97M-V's solvation energy added: Hartree–Fock in quadruple zeta, MP2's correlation extrapolated from triple and quadruple zeta (both by PySCF), and Psi4's DLPNO-CCSD(T) less its local MP2 in triple zeta, with its normal cut-offs, but for a tight one on pairs and looser ones on triples. The bases are jun-cc-pV(n+d)Z for H, B to F and Al to Cl, cc-pwCVnZ for the d block, and aug-cc-pwCVnZ less its highest diffuse shell for the heavier p block, with core potentials from Cu on. The d block's outer cores and the heavier p block's d shells are correlated, and other cores are frozen. On 14 small reactions of ours, the local approximation was 0.014 eV (0.6% of their mean size) from canonical CCSD(T) on average, and at most 0.04 eV (3%), and bound every complex a little too weakly.", "water": "With outer waters, a water molecule's chemical potential is the step from (H₂O)₁₂ to (H₂O)₁₃, by the means of about 16 searches of each. Without them, it's that of one molecule in the continuum, at 55.34 mol/L.", "properties": "Charges, spins and Wiberg's bond orders are of ωB97M-V's orbitals in SMD, in intrinsic atomic orbitals that are built on the free atoms' Hartree–Fock orbitals. The frontier levels are that calculation's too, where the lowest empty one is often a diffuse state, and the dipole is about the centre of mass.", "tests": "Of 464 species that were searched again with twice the starts, 13 came out over 14 kJ/mol lower with outer waters, which is 2.5 powers of ten in a constant, and 13 as much higher. The largest fall was 25 kJ/mol. Of 925 searches of outer waters on ions that had several, 1 ended over 25 kJ/mol above their middle one, or the lower of two. Such a stray is left out, but wouldn't be noticed in a complex with a ligand, which nearly always has only one. In 189 reactions with no outer waters, ωB97M-V/def2-QZVPPD was 2.9 kJ/mol from the main method on average (4.2% of their free energies' mean size). In 189 reactions with no outer waters, ωB97M-V by Psi4 was 0.9 kJ/mol from the main method on average (1.3% of their free energies' mean size).", "runs": "The runs below include those on rival forms, whose warnings needn't apply to the forms that are used."}, "results": [{"model": "with 12 outer waters", "equation": "[Hg(H₂O)₆]²⁺ + NH₃ ⇌ [Hg(NH₃)(H₂O)₅]²⁺ + H₂O", "known_error": "Against 553 binding constants that were measured, or follow from measured constants, ωB97M-V's values with 12 outer waters were 2.5 powers of ten off on average (50% of their mean size), with a mean error of +1.8. The other methods' average misses were: PBE0-D3(BJ) 3.3, r²SCAN-D4 2.9, CCSD(T) 2.5 (on 131). Between like-charged cases that differ only in the ion or the ligand, the 2741 changes were off by 67% of their measured mean size, and 92% of the 1754 of a power of ten or more had the right sign. Within one oxidation state, the 2708 changes were off by 67% of their measured mean size, and 92% of the 1736 of a power of ten or more had the right sign. The check of ωB97M-V, whose marks were 2 powers of ten, 50% and 85%, was missed. For the 270 with a ligand that we class, like this one, as binding by one donor, the mean error was +0.3, with a standard deviation of 1.9. For the 78 with this case's charges, the mean error was +2.4, with a standard deviation of 1.8. For the 16 with this ion, the mean error was +0.4, with a standard deviation of 3.3. For the 23 with this ligand, the mean error was +1.3, with a standard deviation of 1.1.", "scatter": "Independent searches of one solute's outer waters scatter by about 6 kJ/mol, which here is a standard deviation of about 1.4 in the value.", "log₁₀ K of binding": {"ωB97M-V": 8.9, "PBE0-D3(BJ)": 10.5, "r²SCAN-D4": 9.2, "CCSD(T)": 10.1}, "agreement": "The 4 methods agree in sign, and span 1.6, or 18% of ωB97M-V's value. They share the structures and the model of the water, whose errors aren't in that spread."}, {"model": "with no outer waters", "equation": "[Hg(H₂O)₆]²⁺ + NH₃ ⇌ [Hg(NH₃)(H₂O)₅]²⁺ + H₂O", "known_error": "Against 553 binding constants that were measured, or follow from measured constants, ωB97M-V's values with no outer waters were 9.3 powers of ten off on average (185% of their mean size), with a mean error of +9.3. The other methods' average misses were: PBE0-D3(BJ) 10.0, r²SCAN-D4 10.1, LC-ωPBE-D3(BJ) 10.4, CCSD(T) 9.1 (on 188). Between like-charged cases that differ only in the ion or the ligand, the 2741 changes were off by 121% of their measured mean size, and 93% of the 1754 of a power of ten or more had the right sign. Within one oxidation state, the 2708 changes were off by 120% of their measured mean size, and 93% of the 1736 of a power of ten or more had the right sign. The check of ωB97M-V, whose marks were 2 powers of ten, 50% and 85%, was missed. For the 270 with a ligand that we class, like this one, as binding by one donor, the mean error was +6.9, with a standard deviation of 5.1. For the 78 with this case's charges, the mean error was +4.3, with a standard deviation of 3.5. For the 16 with this ion, the mean error was +5.6, with a standard deviation of 5.1. For the 23 with this ligand, the mean error was +3.0, with a standard deviation of 1.5.", "log₁₀ K of binding": {"ωB97M-V": 10.2, "PBE0-D3(BJ)": 11.5, "r²SCAN-D4": 10.7, "LC-ωPBE-D3(BJ)": 11.4, "CCSD(T)": 11.5}, "agreement": "The 5 methods agree in sign, and span 1.3, or 13% of ωB97M-V's value. They share the structures and the model of the water, whose errors aren't in that spread.", "in_another_continuum": {"ωB97M-V in C-PCM": 11.4}}], "free_energy's_parts_kJ_per_mol": {"ωB97M-V energy in a vacuum": -74.3, "ωB97M-V SMD solvation": 12.6, "B3LYP-D4 nuclear motion, with spin and symmetry": 3.4, "total with no outer waters": -58.3, "ωB97M-V change to the model with outer waters": 7.6, "total with 12 outer waters": -50.7}, "species": [{"species": "[Hg(H₂O)₆]²⁺", "spin": "singlet", "coordination_number": 6, "shape": "octahedral", "bonds_to_the_centre": [{"donor": "H₂O", "B3LYP-D4_lengths_Å": [2.402, 2.407, 2.409, 2.412, 2.415, 2.415], "ωB97M-V_bond_orders": [0.13, 0.12, 0.12, 0.12, 0.12, 0.12]}], "ωB97M-V_charges_e": {"Hg": 1.53, "H₂O, on average": 0.08}, "most_positive_proton": {"on": "O", "ωB97M-V_charge_e": 0.434, "B3LYP-D4_bond_length_Å": 0.972}, "ωB97M-V_levels_eV": {"highest filled": -11.367, "lowest empty": -0.404}, "ωB97M-V_dipole_D": 6.81, "ωB97M-V_SMD_solvation_energy_kJ_per_mol": -915.9, "CCSD_T1_diagnostic": 0.012, "B3LYP-D4_zero_point_energy_kJ_per_mol": 376.8, "B3LYP-D4_symmetric_stretch_of_the_bonds_to_the_centre_cm⁻¹": 297, "symmetry_number": 24, "searched": {"relaxations by the learned potential": 264, "constitutions ranked by DFT": 12, "forms that DFT began to relax": 9}, "other_forms": [{"form": "[Hg(H₂O)₇]²⁺", "spin": "singlet", "shape": "capped octahedral", "donors": {"H₂O": 7}, "free_energy_above_it_with_no_outer_waters_kJ_per_mol": {"ωB97M-V": 3.3, "PBE0-D3(BJ)": 9.0, "r²SCAN-D4": 0.2, "LC-ωPBE-D3(BJ)": 9.9}}, {"form": "[Hg(H₂O)₅]²⁺", "spin": "singlet", "shape": "trigonal bipyramidal", "donors": {"H₂O": 5}, "free_energy_above_it_with_no_outer_waters_kJ_per_mol": {"ωB97M-V": 6.7, "PBE0-D3(BJ)": 5.3, "r²SCAN-D4": 10.8, "LC-ωPBE-D3(BJ)": 2.3}}], "forms_compared_with_outer_waters": {"about": "Each is from its own search, and as DFT left it. Their free energies are by ωB97M-V and the learned potential's vibrations, and are unsure by about 10 kJ/mol. ", "forms": [{"form": "[Hg(H₂O)₆]²⁺", "spin": "singlet", "shape": "octahedral", "donors": {"H₂O": 6}, "free_energy_kJ_per_mol": 0}, {"form": "[Hg(H₂O)₇]²⁺", "spin": "singlet", "shape": "capped octahedral", "donors": {"H₂O": 7}, "free_energy_kJ_per_mol": 2}]}, "its_clusters_with_outer_waters": [{"hydrogen_bonds_given_to_the_outer_waters": 11, "hydrogen_bonds_taken_from_them": 4, "ωB97M-V_charge_on_them_e": 0.54, "B3LYP-D4_bonds_to_the_centre_Å": {"H₂O": [2.386, 2.406, 2.412, 2.422, 2.432, 2.455]}, "ωB97M-V_chemical_potential_less_that_with_no_outer_waters_kJ_per_mol": -19.4}, {"hydrogen_bonds_given_to_the_outer_waters": 11, "hydrogen_bonds_taken_from_them": 3, "ωB97M-V_charge_on_them_e": 0.63, "B3LYP-D4_bonds_to_the_centre_Å": {"H₂O": [2.362, 2.407, 2.408, 2.448, 2.449, 2.476]}, "ωB97M-V_chemical_potential_less_that_with_no_outer_waters_kJ_per_mol": -22.4}]}, {"species": "NH₃", "spin": "singlet", "most_positive_proton": {"on": "N", "ωB97M-V_charge_e": 0.304, "B3LYP-D4_bond_length_Å": 1.023}, "ωB97M-V_most_negative_donor's_charge_e": -0.91, "ωB97M-V_levels_eV": {"highest filled": -10.225, "lowest empty": 1.528}, "ωB97M-V_dipole_D": 2.06, "ωB97M-V_SMD_solvation_energy_kJ_per_mol": -13.8, "CCSD_T1_diagnostic": 0.0081, "B3LYP-D4_zero_point_energy_kJ_per_mol": 88.7, "symmetry_number": 3, "searched": {"relaxations by the learned potential": 88, "constitutions ranked by DFT": 1, "forms that DFT began to relax": 1}, "its_clusters_with_outer_waters": [{"hydrogen_bonds_given_to_the_outer_waters": 0, "hydrogen_bonds_taken_from_them": 1, "ωB97M-V_charge_on_them_e": -0.11, "ωB97M-V_chemical_potential_less_that_with_no_outer_waters_kJ_per_mol": 13.4}, {"hydrogen_bonds_given_to_the_outer_waters": 0, "hydrogen_bonds_taken_from_them": 1, "ωB97M-V_charge_on_them_e": -0.12, "ωB97M-V_chemical_potential_less_that_with_no_outer_waters_kJ_per_mol": 7.4}, {"hydrogen_bonds_given_to_the_outer_waters": 1, "hydrogen_bonds_taken_from_them": 1, "ωB97M-V_charge_on_them_e": -0.1, "ωB97M-V_chemical_potential_less_that_with_no_outer_waters_kJ_per_mol": 12.0}]}, {"species": "[Hg(NH₃)(H₂O)₅]²⁺", "spin": "singlet", "coordination_number": 6, "shape": "distorted octahedral", "opposite_each_other": ["H₂O and H₂O", "H₂O and H₂O", "H₂O and NH₃"], "bonds_to_the_centre": [{"donor": "NH₃", "B3LYP-D4_lengths_Å": [2.18], "ωB97M-V_bond_orders": [0.36]}, {"donor": "H₂O", "B3LYP-D4_lengths_Å": [2.286, 2.549, 2.558, 2.569, 2.575], "ωB97M-V_bond_orders": [0.17, 0.07, 0.07, 0.06, 0.06]}], "ωB97M-V_charges_e": {"Hg": 1.47, "NH₃": 0.24, "H₂O, on average": 0.06}, "most_positive_proton": {"on": "O", "ωB97M-V_charge_e": 0.44, "B3LYP-D4_bond_length_Å": 0.973}, "ωB97M-V_levels_eV": {"highest filled": -10.87, "lowest empty": -0.11}, "ωB97M-V_dipole_D": 7.63, "ωB97M-V_SMD_solvation_energy_kJ_per_mol": -886.3, "CCSD_T1_diagnostic": 0.0118, "B3LYP-D4_zero_point_energy_kJ_per_mol": 409.2, "symmetry_number": 4, "searched": {"relaxations by the learned potential": 264, "constitutions ranked by DFT": 11, "forms that DFT began to relax": 7}, "other_forms": [{"form": "[Hg(NH₃)(H₂O)₄]²⁺", "spin": "singlet", "shape": "trigonal bipyramidal", "donors": {"NH₃": 1, "H₂O": 4}, "free_energy_above_it_with_no_outer_waters_kJ_per_mol": {"ωB97M-V": 0.6, "PBE0-D3(BJ)": -0.1, "r²SCAN-D4": 4.1, "LC-ωPBE-D3(BJ)": -3.0}}, {"form": "[Hg(NH₃)(H₂O)₃]²⁺", "spin": "singlet", "shape": "seesaw", "donors": {"NH₃": 1, "H₂O": 3}, "free_energy_above_it_with_no_outer_waters_kJ_per_mol": {"ωB97M-V": -4.3, "PBE0-D3(BJ)": -7.6, "r²SCAN-D4": 1.3, "LC-ωPBE-D3(BJ)": -12.2}}, {"form": "[Hg(NH₃)(H₂O)]²⁺", "spin": "singlet", "shape": "linear", "donors": {"NH₃": 1, "H₂O": 1}, "free_energy_above_it_with_no_outer_waters_kJ_per_mol": {"ωB97M-V": 13.2, "PBE0-D3(BJ)": 4.0, "r²SCAN-D4": 21.7, "LC-ωPBE-D3(BJ)": -2.4}}], "B3LYP-D4_harmonic_wavenumbers_cm⁻¹": "50i 37i 19 23 29 42 50 51 53 60 67 70 89 96 98 137 161 181 186 301 333 345 362 369 382 388 405 410 417 544 643 674 678 1214 1567 1568 1569 1571 1572 1574 1576 3448 3563 3564 3727 3755 3755 3756 3756 3802 3832 3833 3834 3835", "B3LYP-D4_atoms_Å": "Hg 0.000 0.000 0.000; N 1.862 0.895 -0.698; H 2.172 0.458 -1.571; H 1.740 1.897 -0.868; H 2.605 0.778 -0.002; O -2.015 -0.870 0.639; O -0.821 1.807 1.640; O -1.517 1.021 -1.804; O 0.027 -2.239 -1.218; O 0.811 -1.285 2.058; H -2.380 -0.335 1.366; H -1.905 -1.764 1.006; H -0.112 1.999 2.275; H -0.942 2.638 1.153; H -1.247 1.937 -1.983; H -2.416 1.097 -1.445; H 0.933 -2.428 -1.511; H -0.479 -2.141 -2.041; H 0.542 -0.790 2.850; H 1.782 -1.273 2.081", "forms_compared_with_outer_waters": {"about": "Each is from its own search, and as DFT left it. Their free energies are by ωB97M-V and the learned potential's vibrations, and are unsure by about 10 kJ/mol. ", "forms": [{"form": "[Hg(NH₃)(H₂O)₅]²⁺", "spin": "singlet", "shape": "octahedral", "donors": {"NH₃": 1, "H₂O": 5}, "free_energy_kJ_per_mol": 0}, {"form": "[Hg(NH₃)(H₂O)₃]²⁺", "spin": "singlet", "shape": "seesaw", "donors": {"NH₃": 1, "H₂O": 3}, "free_energy_kJ_per_mol": 8}]}, "its_clusters_with_outer_waters": [{"hydrogen_bonds_given_to_the_outer_waters": 12, "hydrogen_bonds_taken_from_them": 4, "ωB97M-V_charge_on_them_e": 0.5, "B3LYP-D4_bonds_to_the_centre_Å": {"NH₃": [2.123], "H₂O": [2.139, 2.7, 2.737, 2.738, 2.789]}, "ωB97M-V_chemical_potential_less_that_with_no_outer_waters_kJ_per_mol": -11.4}], "the_first_cluster's_B3LYP-D4_atoms_Å": "Hg 0.000 0.000 0.000; N 1.545 1.201 -0.821; H 1.927 0.741 -1.652; H 1.149 2.112 -1.103; H 2.313 1.342 -0.143; O -1.657 -1.226 0.574; O -0.593 1.739 1.978; O -1.748 1.281 -1.673; O 1.387 -2.122 -1.031; O 1.283 -1.191 2.172; H -2.239 -0.682 1.191; H -1.326 -2.014 1.099; H 0.236 1.768 2.503; H -0.763 2.635 1.612; H -1.201 2.088 -1.799; H -2.500 1.567 -1.105; H 2.236 -1.883 -0.600; H 1.435 -1.800 -1.965; H 0.705 -1.982 2.217; H 2.089 -1.451 1.675; O -2.955 0.452 2.100; H -3.399 0.209 2.949; H -2.124 0.941 2.317; O 1.229 -1.181 -3.588; H 0.262 -0.959 -3.598; H 1.685 -0.342 -3.753; O -1.454 -0.733 -3.462; H -1.635 0.020 -2.847; H -1.878 -0.491 -4.298; O -3.611 2.219 0.143; H -4.551 2.401 -0.008; H -3.564 1.574 0.891; O 0.528 -4.550 -0.206; H 0.853 -3.707 -0.617; H -0.116 -4.910 -0.834; O 3.632 1.290 1.205; H 4.401 1.870 1.307; H 3.101 1.378 2.033; O 1.802 1.219 3.244; H 1.595 0.270 3.053; H 1.992 1.273 4.192; O -1.560 3.974 0.662; H -2.404 3.491 0.489; H -1.808 4.817 1.071; O -4.288 -0.274 4.381; H -3.821 -0.940 4.910; H -4.443 0.460 4.997; O -0.562 -3.251 1.877; H -1.052 -3.806 2.501; H -0.216 -3.851 1.161; O 3.541 -1.371 0.557; H 3.736 -0.425 0.763; H 4.346 -1.868 0.762; O -0.085 3.509 -1.580; H -0.576 3.858 -0.797; H -0.039 4.236 -2.219"}], "run_times": ["a search by a learned potential (OrbMol-v2, with a cheap continuum), with single points by B3LYP-D4 in C-PCM water in PySCF, 3 runs (3 to 19 atoms): 18 to 191 s each on 8 vCPUs (AMD EPYC, Intel Xeon).", "relaxation of the likeliest forms by B3LYP-D4 in C-PCM water, in PySCF, 5 runs (17 to 22 atoms): 173 to 569 s each on 8 vCPUs (AMD EPYC, Intel Xeon).", "a search by a learned potential (OrbMol-v2, with a cheap continuum), with single points and forces by B3LYP-D4 in C-PCM water in PySCF, 3 runs (17 to 22 atoms): 167 to 355 s each on 8 vCPUs (AMD EPYC, Intel Xeon).", "relaxation of the likeliest forms by B3LYP-D4 in C-PCM water, in PySCF, 2 runs (3 to 4 atoms): 17 to 23 s each on 4 vCPUs (AMD EPYC).", "vibrations by B3LYP-D4 in C-PCM water, in PySCF, 4 runs (3 to 14 atoms): 5 to 407 s each on 4 vCPUs (AMD EPYC).", "def2-TZVPD single points in PySCF, in four functionals in SMD water, and in ωB97M-V also in C-PCM and a vacuum, 13 runs (3 to 22 atoms): 11 to 422 s each on 4 vCPUs (AMD EPYC, Intel Xeon).", "vibrations by B3LYP-D4 in C-PCM water, in PySCF, 6 runs (16 to 22 atoms): 173 to 445 s each on 16 vCPUs (AMD EPYC, Intel Xeon).", "a search of outer waters by a learned potential (OrbMol-v2, with a cheap continuum), 9 runs (40 to 58 atoms): 514 to 1,129 s each on 32 vCPUs (AMD EPYC, Intel Xeon).", "relaxation with outer waters by B3LYP-D4 in C-PCM water, in PySCF, 9 runs (40 to 58 atoms): 252 to 918 s each on 16 vCPUs (AMD EPYC, Intel Xeon).", "def2-TZVPD single points in PySCF, in three functionals in SMD water, 2 runs (58 atoms): 706 to 980 s each on 32 vCPUs (AMD EPYC).", "def2-TZVPD single points in PySCF, in three functionals in SMD water, 4 runs (50 to 56 atoms): 1,007 to 1,206 s each on 16 vCPUs (AMD EPYC, Intel Xeon).", "vibrations with outer waters by B3LYP-D4 in C-PCM water, in PySCF, 9 runs (40 to 56 atoms): 763 to 2,951 s each on 32 vCPUs (AMD EPYC, Intel Xeon).", "def2-TZVPD single points in PySCF, in three functionals in SMD water, 3 runs (40 atoms): 663 to 699 s each on 8 vCPUs (AMD EPYC)."]}